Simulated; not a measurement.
{"material": "AlN with Cr on 25% of the cation sites, stress-free", "series": ["AlN with 12 X on cation sites, in a cell of 48 formula units, stress-free: the element X changes", "AlN with n Cr on cation sites, in a cell of 48 formula units, stress-free: the number n changes"], "method": "Plane-wave PAW DFT in our DFT code, with static nuclei, in a neutral periodic cell of 48 formula units, Al36Cr12N48. Structures were searched with the learned potential PET-MAD, which also proposed the steps, and relaxed on r²SCAN+rVV10's forces at the k-point (¼, ¼, ¼). Values in r²SCAN, PBEsol and LDA are each relaxed again in that functional, on its own lattice, and HSE06's are single points on the r²SCAN+rVV10 structures. Energies, gaps and charges are taken on four k-points that include Γ, after a search for lower electronic states, which also tries spin in the main method, and in the others if the gap is narrow. A gap is between the last filled and the first empty level there, a defect's included. The smooth cutoff is centred at 570 eV, or 510 eV in HSE06. The cell's size and c/a are free, and it keeps its hexagonal or cubic shape. The cations are in one fixed quasi-random arrangement. The moments of Cr start high and parallel, and there is no Hubbard U. The search for lower states seldom changes that order, though opposed moments can lie lower, and by unlike amounts in different structures. Coordinations are Hoppe's effective ones, with their weighted bond lengths. The layered structure is the wurtzite's own cell, relaxed with each column's mean buckling held at zero, so it needn't be a minimum. Rock salt and zinc blende have a quasi-random arrangement of their own. Two cells' levels are lined up by the mean electrostatic potential at their N atoms. There is no vibrational, surface or interface energy.", "known_errors": ["The checks against measurements give mean differences, for r²SCAN+rVV10 unless another method is named. Our marks were set beforehand. A value's is in brackets, and changes between compositions or stresses have to be within 50% of their size, with 80% going the right way.", "The lattice constant a, against AlScN and GaScN films: 0.8% off on 13 values (mark 1%); the changes are 31% off; 9 of 9 go the right way. This met our marks.", "The ratio c/a, against AlScN, AlBN, GaScN and ZnMgO films: 0.9% off on 20 values (mark 1.5%); the changes are 33% off; 12 of 12 go the right way. This met our marks.", "The HSE06 gap, against AlScN, AlBN, AlYN and ZnMgO films: 12% off on 13 values (mark 10%); the changes are 39% off; 7 of 8 go the right way. This missed our marks.", "The dopant's share past which rock salt is lower than wurtzite, against where it first appears in films: 33% off on 4 values (mark 25%). This missed our marks. It's 49% against 35 to 40% in AlScN, 37% against 58% in ZnMgO, and 19% against 30% in AlCrN.", "Other dopants weren't checked, nor the effects of vacancies or strain.", "VASP's r²SCAN+rVV10 differs by 1% on 7 energies (of 339 meV per formula unit on average).", "In undoped crystals, on 33 energies (of 350 meV per formula unit on average), the differences from the RPA are 3% for r²SCAN+rVV10, 5% for r²SCAN, 9% for PBEsol, 6% for LDA and 4% for HSE06.", "A doped cell's stress-free phases are searched twice, the second time harder. So a lower form may remain.", "Another quasi-random arrangement of the dopants changed 36 energies between phases by 5% on average, and 27 meV per formula unit at most."], "doubts": ["Some of these results are doubtful; see the notes after them."], "lowest_of_these": {"LDA": "rock salt", "HSE06": "rock salt"}, "phases": {"wurtzite": {"search": "PET-MAD relaxed 51 starts, of which 51 kept this phase, and r²SCAN+rVV10 refined 2.", "LDA": {"a_A": 3.111, "c_A": 4.944}, "gap_eV": {"LDA": 0.01, "HSE06": 1.0}}, "layered hexagonal (held flat)": {"LDA": {"a_A": 3.305, "c_A": 4.051}, "gap_eV": {"LDA": 0.0, "HSE06": 1.78}, "last_filled_and_first_empty_levels'_shifts_from_the_wurtzite_phase_eV": {"HSE06": [-0.55, 0.23]}}, "rock salt": {"search": "PET-MAD relaxed 51 starts, of which 51 kept this phase, and r²SCAN+rVV10 refined 2.", "LDA": {"a_A": 4.026}, "gap_eV": {"LDA": 0.44, "HSE06": 2.9}, "last_filled_and_first_empty_levels'_shifts_from_the_wurtzite_phase_eV": {"HSE06": [-1.21, 0.69]}}, "zinc blende": {"search": "PET-MAD relaxed 51 starts, of which 51 kept this phase, and r²SCAN+rVV10 refined 2.", "LDA": {"a_A": 4.348}, "gap_eV": {"LDA": 0.0, "HSE06": 0.93}, "last_filled_and_first_empty_levels'_shifts_from_the_wurtzite_phase_eV": {"HSE06": [0.19, 0.11]}}}, "notes_on_the_results": {"doubts": ["In r²SCAN+rVV10 the wurtzite phase has almost no gap, for which these k-points are few.", "The search for electronic states lowered the layered phase by 0.61 eV a cell in LDA. The lower energy is used, but the atoms weren't relaxed again in that state.", "In the layered phase our DFT code warned of changed_order, lower_energy_magnetic_state and unconfirmed_state.", "The cell's net moment differs between the layered phase and the wurtzite phase, at 0 against 34 μB in LDA, so the energy between them includes a change of spins.", "In LDA the layered phase and the wurtzite phase ended in unlike magnetic orders, so the energy between them can be far from that within either order.", "The search for electronic states lowered the rock salt phase by 1.63 eV a cell in LDA. The lower energy is used, but the atoms weren't relaxed again in that state.", "In the rock salt phase our DFT code warned of changed_order, lower_energy_magnetic_state and unconfirmed_state.", "The cell's net moment differs between the rock salt phase and the wurtzite phase, at 2 against 34 μB in LDA, so the energy between them includes a change of spins.", "In LDA the rock salt phase and the wurtzite phase ended in unlike magnetic orders, so the energy between them can be far from that within either order.", "In the zinc blende phase our DFT code warned of lower_energy_magnetic_state.", "The cell's net moment differs between the zinc blende phase and the wurtzite phase, at 30 against 36 μB in PBEsol and 28 against 34 μB in LDA, so the energy between them includes a change of spins.", "In r²SCAN+rVV10 the zinc blende phase has almost no gap, for which these k-points are few."]}, "run_times": ["one phase's search with PET-MAD, and its r²SCAN+rVV10 relaxations in our DFT code, 3 runs (96 atoms): 199 to 1,718 s each on 4 vCPUs (AMD EPYC).", "one phase's search with PET-MAD, and its r²SCAN+rVV10 relaxations in our DFT code, 3 runs (96 atoms): 120 to 953 s each on 8 vCPUs (AMD EPYC).", "one route's r²SCAN+rVV10 relaxations and elastic bands in our DFT code, with starts and steps from PET-MAD (96 atoms): 7,817 s on 4 vCPUs (AMD EPYC).", "r²SCAN+rVV10 single points in our DFT code, with a search for lower electronic states and Bader charges (96 atoms): 1,696 s on 8 vCPUs (AMD EPYC).", "the phases, bands and saddle relaxed again in r²SCAN, in our DFT code, with steps from PET-MAD (96 atoms): 2,510 s on 4 vCPUs (AMD EPYC).", "r²SCAN single points in our DFT code, with a search for lower electronic states (96 atoms): 1,003 s on 16 vCPUs (Intel Xeon).", "the phases, bands and saddle relaxed again in PBEsol, in our DFT code, with steps from PET-MAD (96 atoms): 2,872 s on 8 vCPUs (AMD EPYC).", "PBEsol single points in our DFT code, with a search for lower electronic states (96 atoms): 360 s on 16 vCPUs (AMD EPYC).", "the phases, bands and saddle relaxed again in LDA, in our DFT code, with steps from PET-MAD (96 atoms): 7,832 s on 8 vCPUs (AMD EPYC).", "LDA single points in our DFT code, with a search for lower electronic states (96 atoms): 628 s on 16 vCPUs (AMD EPYC).", "HSE06 single points in our DFT code, with a search for lower electronic states (96 atoms): 170 s on one H200."]}